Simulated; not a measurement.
{"formula": "C3H13CaO11P", "space_group": "P2_1", "property": "orbital make-up of the electronic states", "method": {"name": "r²SCAN+rVV10, with Löwdin's projections of the states", "program": "our DFT code", "known_error": "In our tests on 61 crystals, our DFT code and VASP agreed within 0.05 eV on a centre and 1 point on a share nine times in ten, but another choice of orbitals often changes a share by 10 to 60% of itself, and typically moves a centre by 0.1 eV, or by 0.3 for an early metal's d and 0.7 for a metal's p."}, "notes": ["Our DFT code projects the states on free atoms' orbitals, made orthogonal by Löwdin's method, and our own script averages over energy, so counts and shares are approximate.", "A shell's centre is the mean energy of the middle 80% of its filled states, over all its element's atoms, and its marks are the means around their 10% and 90% points. Its count includes its share of the bonds, so a formally empty shell has one too.", "What a shell has below the lowest energy that is counted, as in the 2s bands of N, O and F, is left out, so its count can be short.", "Energies are from the valence-band top, and states are counted down to −12 eV. A shell may have gaps between its marks, so its centre is a mean and needn't be a level. Weight in a distant band can pull a mark far out, and the centre too.", "The shares of the highest filled and the lowest empty state are means over any states that are degenerate with them. Those within 0.3 eV can differ, since a flatter band nearby can outweigh that state.", "The rest of the states lies in shells that aren't named, such as most elements' outer s, or in no orbital, as between the atoms. Most metals' empty p shells aren't projected on, so their neighbours' counts and shares take in part of that weight.", "The empty d shell of Ca is projected on for the shares, and not for the counts.", "The d shell of Ca is wide enough to take in part of the neighbours' states, so its weight in the filled states can be too high.", "The remaining notes are on the crystal's structure and ground state.", "The gap in r²SCAN+rVV10 is typically 20 to 30% too narrow, by our tests."], "structure": {"cell": {"a": 5.695, "b": 7.644, "c": 12.307, "beta": 103.21}, "sites": [["Ca", "2a", 0.2468, 0.0012, 0.2205], ["H", "2a", 0.0641, 0.8261, 0.8083], ["H", "2a", 0.0606, 0.8107, 0.397], ["H", "2a", 0.0536, 0.803, 0.0003], ["H", "2a", 0.1488, 0.4184, 0.6755], ["H", "2a", 0.1403, 0.4389, 0.9937], ["H", "2a", 0.1004, 0.1892, 0.4208], ["H", "2a", 0.1323, 0.1551, 0.7335], ["H", "2a", 0.2371, 0.6759, 0.8581], ["H", "2a", 0.251, 0.5082, 0.3911], ["H", "2a", 0.4275, 0.2624, 0.0801], ["H", "2a", 0.4265, 0.0221, 0.5848], ["H", "2a", 0.4648, 0.2879, 0.5262], ["H", "2a", 0.4681, 0.081, 0.0258], ["C", "2a", 0.3307, 0.6795, 0.585], ["C", "2a", 0.4146, 0.4433, 0.3796], ["C", "2a", 0.4421, 0.2658, 0.4362], ["P", "2a", 0.4939, 0.0597, 0.8058], ["O", "2a", 0.0018, 0.8818, 0.0521], ["O", "2a", 0.016, 0.3371, 0.6817], ["O", "2a", 0.0673, 0.7138, 0.8457], ["O", "2a", 0.131, 0.7395, 0.5323], ["O", "2a", 0.2108, 0.0403, 0.7614], ["O", "2a", 0.2456, 0.1546, 0.3929], ["O", "2a", 0.3599, 0.5585, 0.6558], ["O", "2a", 0.394, 0.4157, 0.2626], ["O", "2a", 0.4319, 0.7394, 0.2188], ["O", "2a", 0.434, 0.4907, 0.0764], ["O", "2a", 0.4557, 0.1373, 0.0968]], "relaxed_in": "r²SCAN+rVV10", "starting_structure": "a measured one from the Crystallography Open Database"}, "values": {"filled_shells": {"H 1s": {"electrons_per_atom": 0.4, "centre_eV": -6.17, "lower_mark_eV": -8.6, "upper_mark_eV": -2.2}, "C 2p": {"electrons_per_atom": 2.4, "centre_eV": -5.36, "lower_mark_eV": -8.8, "upper_mark_eV": -1.5}, "P 3p": {"electrons_per_atom": 1.1, "centre_eV": -5.2, "lower_mark_eV": -8.3, "upper_mark_eV": -2.3}, "O 2p": {"electrons_per_atom": 4.9, "centre_eV": -3.26, "lower_mark_eV": -7.3, "upper_mark_eV": -0.8}}, "shares_within_0.3_eV_of_the_valence_band_top_percent": {"O 2p": 77, "C 2p": 17, "H 1s": 3, "the rest": 3}, "shares_within_0.3_eV_of_the_conduction_band_bottom_percent": {"C 2p": 46, "O 2p": 29, "H 1s": 11, "Ca 3d": 2, "the rest": 12}, "shares_of_the_highest_filled_state_percent": {"O 2p": 77, "C 2p": 18, "H 1s": 2, "the rest": 4}, "shares_of_the_lowest_empty_state_percent": {"C 2p": 30, "H 1s": 21, "O 2p": 18, "Ca 3d": 1, "the rest": 29}}, "ground_state": {"method": "r²SCAN+rVV10", "program": "our DFT code", "energy_above_hull_meV_per_atom": 74, "magnetic_order": "none"}, "run_times": {"this_property": ["Our DFT code, r²SCAN+rVV10 single point with density of states, 2 runs (58 atoms, 60 k-points, 400-point k-mesh for the density of states): 3.3 to 3.6 min each on 16 vCPUs (AMD EPYC).", "Of these, the runs added for the analysis of the shells (methods run: r²SCAN+rVV10) used 53 vCPU-minutes.", "Of these, the runs added for the analysis of the band edges (methods run: r²SCAN+rVV10) used 58 vCPU-minutes.", "A calculation may also rest on runs that weren't added for it."]}}